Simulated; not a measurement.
{"material": "amorphous SiO₂/largely crystalline HfO₂ with an oxide layer of Pr, at 3.6×10¹⁴ cations/cm²", "family": "thinner and thicker dipole layers between amorphous silica and largely crystalline hafnia", "design": {"dopant": "Pr", "codopant": null, "share": 50, "cations": 4}, "added_cations_1e14_per_cm2": {"Pr": 3.63}, "method": "Learned potentials made this structure. NEP89 quenched the two films, and PET-MAD relaxed them, and then, with every mass set to 25 u, melted the middle of the stack at 5000 K, held it at 3200 K for 4.5 ps, cooled it to 1400 K in 9 ps and then to 100 K, and relaxed it. r²SCAN in our DFT code at 500 eV (PAW, Γ point, dipole correction) then relaxed it for up to 12 steps, towards 0.12 eV/Å. Atoms tagged 0 stayed where the potentials put them, and those tagged 2 moved as one body. The undoped stacks' and crystalline oxides' values were calculated beforehand in our DFT code, with the same PAW files. A threshold shift is the vacuum step of a blank, which is the same stack with a layer of HfO₂, less this stack's. The learned potential is poor for open 4f shells, so it melted La in place of Pr, and only the DFT relaxation tells the two apart. There Pr is trivalent, with its 4f electrons held in the core, so their levels are left out of the gap. The blank's layer has as many cations as this one. What HSE06 adds to the blank is taken from a blank with eight. No cell was tested for whether bonds still join the silica to the hafnia.", "check_against_measurements": "At this dose the method failed its check. With La, Al and Y, mean shifts from the blank were 0.165 V off, where predicting no shift gives 0.166, though the three came out in the measured order. From the stack with no layer, which wasn't the check's zero, they were 0.05 V off. The measured values were interpolated or scaled from other doses, and the other elements and quantities are unchecked at this one. No measured shift was compared for Pr.", "limits": "There is no silicon channel, gate metal or fixed charge, and the layer was put at the interface by hand. The potentials have no explicit long-range electrostatics. PET-MAD's energies favour large dipoles more than r²SCAN's do, so it probably exaggerates differences between layers. The slab's free faces can set its gap. The melt's height is fixed by an assumed volume for each oxide, which the added thickness mostly repeats.", "note": "This is one small glass. Its step scatters from glass to glass by 0.6 to 1.2 V, depending on the layer, so only the mean of many is a prediction. A state's shares are as our DFT code divides it among the atoms, and another division would give other shares.", "caution": "Some of these results are doubtful; see the notes after them.", "zero_of_the_shifts": "The blank only adds HfO₂ to HfO₂, which should shift nothing, yet its vacuum step lies 0.21 ± 0.05 V from that of the stack with no layer, for an unknown cause. So the zero of these shifts is unsure by about that much, and those from the blank were mostly more negative than the measured ones.", "threshold_shift_of_all_cells_V": {"mean": -0.309, "standard_error": 0.072, "cells": 127, "mean_from_the_stack_with_no_layer": -0.095}, "r2SCAN": {"vacuum_step_hafnia_less_silica_eV": -2.092, "slab_gap_eV": 3.793, "highest_filled_state_shares": {"O": 0.95, "Si": 0.02, "Hf": 0.01, "Pr": 0.02}, "lowest_empty_state_shares": {"O": 0.41, "Si": 0.0, "Hf": 0.59, "Pr": 0.0}, "threshold_shift_V": -0.383, "largest_force_left_eV_per_angstrom": 0.255, "dopants": {"Pr": {"effective_coordination_number": 5.17, "oxygen_bond_angstrom": 2.416, "share_of_its_oxygens_on_Si": 0.43, "share_of_its_oxygens_on_Hf": 0.7}}, "Si_O_Si_bridges": 42, "oxygens_on_one_Si": 12, "O_O_bonds": 0}, "structure_from_the_learned_potentials": {"cell_angstrom": [10.5, 10.5, 28.0], "elements": "O O O O O O Si Si Si O O O Si O Si Si Si Si O O O O O Si O O O Si O O Si O O O Si O O O Si O O Si O O O O O Si Si O Si O O O O O Si O O Si O Si O Si Si Si O O Si O O O O Hf Hf O Hf Hf O O Hf O O O Hf O O O O O O O Hf O Hf O O O O O Hf Hf O O O Hf Hf Hf O Hf O Hf O O O Hf O Hf O O O O O Hf O O O O O Hf O O Hf O Hf O O O Hf O O Hf Hf O O O Pr O Pr Pr O Pr O O", "tags": "1100110000001101000110000111010110110110110000010000101110000101010101111222211212222121212221212122212221121111211212122121111222121111111122121111111111", "positions_angstrom": [[4.095, 5.852, 16.081], [1.351, 5.732, 12.802], [2.245, 6.961, 6.018], [9.739, 0.756, 5.231], [2.345, 8.902, 11.512], [6.711, 10.351, 10.454], [4.377, 3.445, 6.799], [8.325, 4.834, 6.579], [2.793, 5.748, 6.946], [3.972, 4.904, 6.167], [1.731, 2.239, 8.869], [9.006, 8.667, 5.559], [4.392, 9.616, 14.156], [4.535, 9.87, 12.54], [6.05, 4.673, 8.807], [7.535, 10.355, 11.863], [5.438, 9.182, 6.635], [8.047, 7.608, 6.356], [8.058, 1.578, 7.002], [9.726, 3.162, 9.913], [4.406, 8.038, 10.412], [2.16, 9.079, 7.768], [0.265, 2.458, 6.808], [9.608, 6.411, 8.59], [4.755, 3.789, 8.359], [7.165, 3.972, 9.776], [8.438, 4.421, 12.046], [0.75, 8.947, 11.429], [3.973, 8.956, 5.96], [10.386, 7.703, 11.824], [6.451, 1.424, 6.879], [6.981, 0.828, 13.05], [1.703, 4.832, 15.162], [10.213, 9.863, 7.438], [8.618, 4.259, 10.47], [10.305, 1.999, 13.573], [1.187, 9.284, 5.36], [5.556, 5.996, 9.545], [10.338, 1.052, 12.275], [9.506, 5.06, 7.692], [9.161, 5.838, 10.056], [0.841, 5.948, 14.323], [5.422, 9.258, 8.278], [1.712, 4.614, 7.418], [3.032, 2.526, 6.685], [6.487, 8.022, 6.229], [5.645, 2.652, 6.167], [4.065, 6.604, 9.754], [9.346, 2.083, 6.141], [3.34, 6.514, 8.258], [2.411, 8.58, 6.232], [6.914, 4.845, 7.426], [7.761, 8.835, 12.316], [8.411, 7.38, 7.965], [0.461, 9.475, 9.907], [0.462, 10.058, 12.719], [0.81, 2.786, 10.138], [0.404, 7.352, 8.361], [8.251, 6.157, 5.642], [1.647, 2.975, 7.44], [6.047, 0.08, 6.076], [3.844, 9.357, 11.172], [5.942, 1.275, 8.412], [2.342, 4.849, 11.83], [10.173, 9.781, 5.817], [5.566, 10.498, 9.334], [8.738, 3.546, 5.658], [4.128, 0.066, 10.111], [0.667, 8.96, 8.382], [3.29, 5.806, 10.927], [1.421, 4.156, 10.694], [0.938, 1.606, 11.232], [2.498, 6.804, 18.163], [2.044, 4.406, 21.237], [9.041, 4.4, 21.243], [0.292, 0.264, 20.945], [0.297, 6.989, 22.338], [7.247, 8.059, 18.678], [5.587, 9.436, 19.121], [7.295, 5.515, 20.958], [8.943, 10.37, 17.116], [7.295, 0.266, 20.952], [5.546, 5.846, 22.769], [0.276, 2.986, 20.754], [3.793, 1.736, 22.338], [8.948, 9.356, 19.009], [2.042, 0.596, 22.755], [1.881, 1.809, 19.028], [5.541, 3.034, 22.722], [2.152, 9.33, 19.054], [2.052, 8.289, 22.701], [3.811, 8.238, 20.75], [0.288, 1.738, 22.337], [0.373, 9.288, 16.959], [3.802, 6.992, 22.337], [9.753, 5.539, 14.569], [9.048, 8.287, 22.715], [0.26, 4.881, 17.35], [2.048, 5.85, 22.761], [2.035, 3.036, 22.704], [5.547, 9.651, 21.233], [1.662, 0.345, 17.703], [9.044, 0.591, 22.763], [3.796, 0.266, 20.943], [5.552, 8.288, 22.713], [7.108, 3.052, 18.486], [5.529, 0.089, 17.104], [5.547, 4.4, 21.246], [7.713, 3.842, 16.687], [3.799, 2.562, 18.661], [2.151, 4.257, 19.057], [5.492, 7.167, 15.994], [5.538, 0.591, 22.761], [8.959, 3.859, 19.151], [7.278, 6.411, 15.448], [7.291, 1.738, 22.345], [5.654, 1.632, 18.547], [9.043, 9.65, 21.236], [4.374, 8.815, 16.858], [9.05, 5.844, 22.767], [3.801, 2.987, 20.757], [1.495, 0.811, 15.735], [3.799, 5.513, 20.953], [0.853, 9.546, 14.859], [7.455, 1.233, 16.91], [5.51, 4.079, 19.048], [8.643, 6.747, 17.954], [9.034, 3.034, 22.721], [7.289, 2.984, 20.76], [2.045, 9.655, 21.23], [7.153, 9.129, 16.972], [0.293, 5.512, 20.952], [3.928, 8.117, 18.643], [5.027, 0.32, 15.119], [0.317, 3.214, 18.644], [10.192, 1.433, 17.776], [9.336, 10.377, 15.164], [3.631, 0.746, 17.59], [2.503, 5.122, 17.016], [5.631, 6.956, 18.2], [0.291, 8.237, 20.752], [7.299, 6.991, 22.344], [8.744, 5.464, 16.375], [7.301, 8.236, 20.755], [8.969, 0.659, 11.536], [0.878, 7.484, 14.864], [2.436, 2.597, 14.54], [3.061, 3.743, 12.75], [0.334, 7.514, 18.537], [8.119, 1.892, 14.504], [3.241, 3.269, 16.831], [8.51, 6.756, 12.598], [5.182, 8.222, 14.386], [2.787, 9.53, 14.41]]}, "structure_after_r2SCAN": {"cell_angstrom": [10.5, 10.5, 28.0], "elements": "O O O O O O Si Si Si O O O Si O Si Si Si Si O O O O O Si O O O Si O O Si O O O Si O O O Si O O Si O O O O O Si Si O Si O O O O O Si O O Si O Si O Si Si Si O O Si O O O O Hf Hf O Hf Hf O O Hf O O O Hf O O O O O O O Hf O Hf O O O O O Hf Hf O O O Hf Hf Hf O Hf O Hf O O O Hf O Hf O O O O O Hf O O O O O Hf O O Hf O Hf O O O Hf O O Hf Hf O O O Pr O Pr Pr O Pr O O", "tags": "1100110000001101000110000111010110110110110000010000101110000101010101111222211212222121212221212122212221121111211212122121111222121111111122121111111111", "positions_angstrom": [[4.209, 5.443, 15.608], [1.566, 5.658, 12.677], [2.245, 6.961, 6.018], [9.739, 0.756, 5.231], [2.313, 8.658, 11.122], [6.754, 10.402, 10.424], [4.377, 3.445, 6.799], [8.325, 4.834, 6.579], [2.793, 5.748, 6.946], [3.972, 4.904, 6.167], [1.731, 2.239, 8.869], [9.006, 8.667, 5.559], [4.3, 9.183, 13.928], [4.3, 9.802, 12.422], [6.05, 4.673, 8.807], [7.517, 10.26, 11.86], [5.438, 9.182, 6.635], [8.047, 7.608, 6.356], [8.058, 1.578, 7.002], [9.686, 3.188, 9.843], [4.522, 7.999, 10.368], [2.16, 9.079, 7.768], [0.265, 2.458, 6.808], [9.608, 6.411, 8.59], [4.755, 3.789, 8.359], [7.148, 3.969, 9.777], [8.409, 4.381, 12.014], [0.779, 8.933, 11.451], [3.973, 8.956, 5.96], [10.567, 7.921, 12.503], [6.451, 1.424, 6.879], [6.815, 0.597, 13.051], [1.772, 4.269, 14.818], [10.213, 9.863, 7.438], [8.603, 4.273, 10.441], [10.546, 1.984, 13.596], [1.187, 9.284, 5.36], [5.638, 6.054, 9.444], [10.469, 1.076, 12.281], [9.506, 5.06, 7.692], [9.185, 5.865, 10.082], [0.946, 5.512, 14.149], [5.422, 9.258, 8.278], [1.712, 4.614, 7.418], [3.032, 2.526, 6.685], [6.487, 8.022, 6.229], [5.645, 2.652, 6.167], [4.137, 6.585, 9.703], [9.346, 2.083, 6.141], [3.34, 6.514, 8.258], [2.411, 8.58, 6.232], [6.914, 4.845, 7.426], [7.823, 8.718, 12.099], [8.411, 7.38, 7.965], [0.25, 9.332, 9.95], [0.832, 10.196, 12.564], [0.775, 2.857, 10.062], [0.404, 7.352, 8.361], [8.251, 6.157, 5.642], [1.647, 2.975, 7.44], [6.047, 0.08, 6.076], [3.791, 9.28, 10.998], [5.942, 1.275, 8.412], [2.46, 4.72, 11.666], [10.173, 9.781, 5.817], [5.585, 10.499, 9.323], [8.738, 3.546, 5.658], [4.114, 0.049, 10.035], [0.667, 8.96, 8.382], [3.467, 5.691, 10.857], [1.39, 4.255, 10.534], [0.898, 1.686, 11.141], [2.615, 6.295, 17.778], [2.106, 3.926, 20.766], [9.103, 3.919, 20.772], [0.354, -0.216, 20.474], [0.359, 6.509, 21.868], [7.336, 7.645, 18.218], [5.651, 8.979, 18.667], [7.357, 5.035, 20.487], [8.983, 9.97, 16.661], [7.357, -0.214, 20.481], [5.608, 5.365, 22.298], [0.338, 2.506, 20.283], [3.855, 1.256, 21.867], [8.989, 8.947, 18.57], [2.104, 0.116, 22.284], [1.901, 1.369, 18.548], [5.602, 2.554, 22.252], [2.2, 8.838, 18.581], [2.114, 7.809, 22.23], [3.873, 7.758, 20.279], [0.35, 1.257, 21.866], [0.347, 8.879, 16.565], [3.864, 6.511, 21.867], [9.854, 5.125, 14.223], [9.11, 7.806, 22.244], [0.301, 4.49, 16.957], [2.11, 5.369, 22.29], [2.097, 2.556, 22.233], [5.609, 9.171, 20.763], [1.699, -0.117, 17.242], [9.106, 0.111, 22.292], [3.858, -0.214, 20.472], [5.614, 7.807, 22.242], [7.159, 2.6, 18.016], [5.569, -0.335, 16.726], [5.608, 3.92, 20.775], [7.773, 3.449, 16.196], [3.843, 2.084, 18.224], [2.238, 3.78, 18.583], [5.599, 6.77, 15.544], [5.6, 0.111, 22.29], [9.002, 3.408, 18.679], [7.46, 6.108, 14.955], [7.353, 1.257, 21.874], [5.712, 1.184, 18.163], [9.105, 9.17, 20.765], [4.452, 8.35, 16.414], [9.112, 5.364, 22.296], [3.863, 2.507, 20.286], [1.654, 0.21, 15.287], [3.861, 5.033, 20.482], [0.849, 8.938, 14.467], [7.49, 0.868, 16.511], [5.577, 3.639, 18.578], [8.724, 6.335, 17.538], [9.096, 2.554, 22.25], [7.351, 2.504, 20.289], [2.107, 9.175, 20.759], [7.207, 8.725, 16.512], [0.355, 5.032, 20.481], [3.996, 7.641, 18.186], [4.796, -0.064, 14.876], [0.373, 2.773, 18.178], [10.239, 1.044, 17.259], [9.398, 9.999, 14.745], [3.684, 0.239, 17.296], [2.649, 4.664, 16.573], [5.735, 6.523, 17.715], [0.353, 7.756, 20.282], [7.361, 6.511, 21.874], [8.867, 5.049, 16.0], [7.363, 7.755, 20.284], [8.974, 0.68, 11.841], [0.951, 6.86, 15.063], [2.604, 2.102, 14.149], [3.108, 3.478, 12.424], [0.449, 7.068, 18.017], [8.246, 1.725, 14.258], [3.423, 2.813, 16.377], [8.483, 6.649, 12.702], [5.292, 7.9, 13.964], [2.769, 8.696, 14.136]]}, "notes_on_the_results": {"known_limit": "Where our DFT code holds a lanthanide's 4f shell in the core, it uses pslibrary's PAW files with an added f projector. That projector was set by agreement with VASP, so a repeat in VASP isn't wholly independent. "}, "run_times": ["melt and quench of 2 cells with the learned potential PET-MAD, 64 runs (154 atoms): 2,975 to 7,373 s each on 4 vCPUs (AMD EPYC, Intel Xeon).", "r²SCAN relaxation in our DFT code, 128 runs (154 atoms): 126 to 710 s each on 16 vCPUs (AMD EPYC, Intel Xeon).", "HSE06 single point in our DFT code, 4 runs (154 atoms): 412 to 942 s each on 16 vCPUs (AMD EPYC, Intel Xeon)."]}